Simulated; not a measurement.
{"film": "amorphous In–Ga oxide (In:Ga = 2:1)", "defect": "an oxygen vacancy", "method": "Plane-wave PAW DFT in VASP 6.6.1, with the potentials In_d, Ga_d_GW, Zn, O and H, at 450 eV, in a periodic amorphous cell of about 72 metal atoms, made self-consistent at the one k-point (¼, ¼, ¼). Each run begins with a rough one in PBEsol, which in a charged cell gives a BRMIX warning, as it starts from neutral atoms. Every run is a single point at a structure that r²SCAN relaxed in our DFT code, in a cell that a learned potential had quenched. A defect's structure is a minimum from a search about one site. It needn't be the lowest there, nor its charge the stable one. The cell has one defect for about 100 O, and a uniform background cancels any charge. Its O are matched to the perfect film's by the least movement, which also names any vacant site, and a distance from the defect is from the nearest of that site and its H. r²SCAN and LAK are meta-GGAs, and HSE06 is a screened hybrid. A quadrupole coupling, as NMR sees it, is C_Q = eQV_zz/h, where V_zz is the largest principal value in size of the electric field gradient at the nucleus, with the atoms at rest and no spin. η is that tensor's asymmetry, from 0 to 1, and near 1 the sign of C_Q means little. Q is 2.85783 for ²H, −25.58 for ¹⁷O, 772 for ¹¹⁵In, 107 for ⁷¹Ga and 122 for ⁶⁷Zn, in mb (Pyykkö, Mol. Phys. 116, 1328, 2018), the last good to 8%. The cores are frozen, so their polarisation is left out. The atoms described are any H, any hydroxyl's O, the nearest metal to any H on metal and, where electrons are trapped, the nearby metal or pair of metals whose spheres gain most s electrons in r²SCAN. Beside an H, those must also match the metals that hold the electrons in our DFT code. If that leaves no O or no metal, the most changed one is added, which is that within 4 Å whose 1s level the defect moves most, up or down. In, Ga and Zn count as bonded to O within 2.65, 2.35 and 2.5 Å, and to H within 2.45, 2.2 and 2.25, and H to O within 1.3.", "film's_making": "The film is modelled by 8 cubic, periodic and stoichiometric cells of 180 atoms, with no surface and no hydrogen of their own. A learned potential cooled each from a melt, at 10 K/ps from 1,900 to 700 K, at no pressure. r²SCAN relaxed the cells to zero pressure, though a cube keeps a shear stress of about 1 GPa, and aged them: it put a vacancy (neutral, and +2) or a proton at each O, or a hydride beside each metal atom, relaxed, undid that and relaxed again, and kept any form that was over 0.04 eV lower with no O–O or metal–metal bond. A wider search can still find lower ones. A sputtered or ALD film isn't made so, and its structure may differ.", "known_errors": "Against PySCF's r²SCAN with all electrons in 11 small molecules, the gradients at In, Ga and Zn were on average 10 to 12% too small with the usual potentials, and 2 to 4% with semicore ones, which free the next s and p shells. With either they were about 4% too small at O, and 3% too large at H. In four cells of amorphous InGaZnO₄, semicore potentials raised In's by 10%, Ga's by 9% and Zn's by 4%. No value here is corrected for that. In five defects' cells with the usual potentials, a cutoff of 600 eV or four k-points moved an element's in r²SCAN by under 1% on average. No larger cell was tried, and no second code has repeated a film.", "lab_check": "Against seven measured couplings of Zn, Ga and O in crystalline oxides and hydroxides, r²SCAN's median miss was 20%, which misses our bar of 15%, LAK's 20% and HSE06's 18%. r²SCAN's were 20 to 26% too small at three Ga, 43% at the one Zn, and up to 17% too large at three O. With semicore potentials, which we tried afterwards, its median miss was 18%. We found none at In or H, or in a film.", "series": "Quadrupole couplings: oxygen vacancies in amorphous In–Ga oxide (In:Ga = 2:1)", "cell": {"name": "cell 8, site 142", "atoms_with_no_defect": "In48 Ga24 O108", "side_Å": 13.11, "film's_density_g/cm³": 6.44}, "charge": "0", "metals_about_the_vacant_site_in_the_perfect_film": "In2Ga", "atoms_within_4_Å_of_the_defect_or_described_below,_by_their_numbers_in_this_cell,_xyz_in_Å": "the vacant site: 0.00 0.00 0.00; Ga 67: 0.56 -1.26 0.83; In 20: -1.81 -0.70 -0.50; O 93: -1.62 1.49 -0.77; In 39: 0.39 2.11 -1.45; O 165: 1.99 -1.73 -0.43; O 103: 1.01 -0.72 2.57; O 115: -1.04 -1.18 -2.42; O 95: 1.46 0.53 -2.48; O 144: 0.86 2.52 1.63; In 42: 1.01 -1.52 -2.54; O 82: -2.51 -0.85 1.87; O 92: -0.12 -2.99 1.30; In 23: -1.29 2.92 1.10; O 149: 2.43 2.28 -0.71; Ga 66: 2.61 1.93 1.23; O 138: -2.19 -2.92 0.00; O 162: 3.60 0.39 0.73; In 6: 0.58 1.35 3.47; O 106: -1.51 1.78 3.02; Ga 71: -1.90 -2.64 2.01; O 108: -0.31 3.91 -0.50", "about_this_form": ["In r²SCAN this form's highest filled level lies 0.3 to 0.7 eV under the conduction edge. "], "nuclei": [{"nucleus": "¹⁷O of atom 93", "is": "the most changed O within 4 Å", "neighbours_(and_how_many_O_each_metal_has)": "In at 2.15 Å (5 O), In at 2.21 Å (5 O), In at 2.22 Å (5 O), In at 2.38 Å (6 O)", "from_the_defect_Å": 2.33, "in_the_perfect_film": "In at 2.06 Å (5 O), In at 2.15 Å (6 O), In at 2.28 Å (6 O), In at 2.42 Å (6 O)", "moved_from_there_Å": 0.26, "in_the_perfect_film_in_r²SCAN": {"C_Q_MHz": 2.24, "η": 0.94}, "C_Q_MHz": {"r²SCAN": 2.29, "LAK": 2.2, "HSE06": 2.4}, "η": {"r²SCAN": 0.76, "LAK": 0.78, "HSE06": 0.76}}, {"nucleus": "⁷¹Ga of atom 67", "is": "a metal with a share of the trapped electrons", "neighbours": "O at 1.88, 1.92 and 1.96 Å; nearest metal In at 2.77 Å", "from_the_defect_Å": 1.6, "in_the_perfect_film": "O at 1.81, 1.84, 1.89 and 1.89 Å; nearest metal Ga at 3.22 Å", "moved_from_there_Å": 0.35, "s_electrons_gained_in_r²SCAN": 0.11, "in_the_perfect_film_in_r²SCAN": {"C_Q_MHz": 21.5, "η": 0.59}, "C_Q_MHz": {"r²SCAN": -15.8, "LAK": -17.2, "HSE06": -16.6}, "η": {"r²SCAN": 0.66, "LAK": 0.67, "HSE06": 0.66}}, {"nucleus": "¹¹⁵In of atom 20", "is": "a metal with a share of the trapped electrons", "neighbours": "O at 2.12, 2.21, 2.26, 2.31 and 2.48 Å; nearest metal Ga at 2.77 Å", "from_the_defect_Å": 2.0, "in_the_perfect_film": "O at 2.12, 2.14, 2.15, 2.20, 2.29 and 2.40 Å; nearest metal Ga at 3.21 Å", "moved_from_there_Å": 0.22, "s_electrons_gained_in_r²SCAN": 0.09, "in_the_perfect_film_in_r²SCAN": {"C_Q_MHz": 141, "η": 0.87}, "C_Q_MHz": {"r²SCAN": 54, "LAK": -70, "HSE06": -66}, "η": {"r²SCAN": 0.97, "LAK": 0.75, "HSE06": 0.94}}], "other_atoms_within_4_Å": {"columns": "the atom (and its neighbours), its distance from the defect in Å, C_Q in MHz in the perfect film in r²SCAN, the same here in r²SCAN, LAK and HSE06, and η here in r²SCAN", "rows": ["In 39 (5 O, was 6 O) 2.59 -123 176 172 -185 0.96", "O 165 (In2Ga2) 2.67 2.42 2.08 1.96 2.13 0.94", "O 103 (In2Ga2) 2.86 -3.92 -3.41 -3.29 -3.46 0.45", "O 115 (In2Ga) 2.89 5.90 6.09 5.65 6.34 0.08", "O 95 (In3) 2.93 2.50 3.80 3.52 4.03 0.18", "O 144 (In3Ga) 3.12 2.85 3.01 2.98 3.01 0.74", "In 42 (6 O) 3.13 295 258 256 270 0.52", "O 82 (In3Ga) 3.24 1.53 1.72 1.56 1.97 0.86", "O 92 (InGa2) 3.26 4.56 4.55 4.37 4.63 0.21", "In 23 (6 O) 3.37 -233 -183 -181 -194 0.80", "O 149 (In2Ga2) 3.40 2.50 2.37 2.26 2.44 0.77", "Ga 66 (5 O) 3.47 -10.5 -10.0 -10.1 -10.4 0.72", "O 138 (In2Ga2) 3.65 -2.36 -2.24 -2.20 -2.31 0.72", "O 162 (InGa2) 3.69 -3.84 -3.67 -3.56 -3.74 0.54", "In 6 (6 O) 3.77 232 216 212 227 0.78", "O 106 (In4) 3.81 -2.91 -2.82 -2.66 -2.98 0.44", "Ga 71 (5 O) 3.82 -10.9 -9.7 -9.9 -10.2 0.65", "O 108 (In3) 3.95 5.94 5.59 5.23 5.86 0.34"]}, "run_times": ["r²SCAN ground state, with core levels and field gradients, in VASP, 2 runs (179 to 180 atoms): 670 to 730 s each on 16 vCPUs (AMD EPYC, Intel Xeon).", "LAK ground state, with core levels and field gradients, in VASP (179 atoms): 894 s on 16 vCPUs (AMD EPYC).", "HSE06 ground state, with core levels and field gradients, in VASP (179 atoms): 3,067 s on 16 vCPUs (AMD EPYC)."]}